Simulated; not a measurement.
{"formula": "BaMo3As3", "space_group": "P6_3/m", "property": "electric field gradients and quadrupole couplings", "method": {"name": "r²SCAN", "program": "dft", "known_error": "In our tests on 74 crystals, 83 quadrupole couplings of various elements lay typically 10% from the measured ones, and within 25% four times in five, though small ones can be far off."}, "notes": ["The gradients are for atoms at rest. Vzz is the tensor's principal value of largest size. A coupling is the size of eQVzz/h, for the isotope's tabulated quadrupole moment Q (Stone, IAEA, INDC(NDS)-0833, 2021)."], "caution": "Some of these results are doubtful; see the notes after them.", "structure": {"cell": {"a": 9.146, "c": 4.445}, "sites": [["Ba", "2c", "1/3", "2/3", 0.25], ["Mo", "6h", 0.0409, 0.1908, 0.25], ["As", "6h", 0.3639, 0.2877, 0.25]], "relaxed_in": "r²SCAN", "starting_structure": "a guess, made by putting other elements into another crystal's structure, and relaxing or resizing it with learned potentials"}, "values": {"sites": {"Ba": {"Vzz_1e21_V_per_m2": 1.46, "asymmetry": 0.0, "isotope": "137Ba", "quadrupole_coupling_size_MHz": 8.34, "highest_NQR_line_MHz": 4.17}, "Mo": {"Vzz_1e21_V_per_m2": -9.32, "asymmetry": 0.54, "isotope": "95Mo", "quadrupole_coupling_size_MHz": 4.96, "highest_NQR_line_MHz": 1.41}, "As": {"Vzz_1e21_V_per_m2": 9.12, "asymmetry": 0.36, "Vzz_axis": "at right angles to c", "isotope": "75As", "quadrupole_coupling_size_MHz": 68.6, "highest_NQR_line_MHz": 35.0}}}, "ground_state": {"method": "r²SCAN", "program": "dft", "energy_above_hull_meV_per_atom": 31, "magnetic_order": "none"}, "notes_on_the_results": {"notes": ["By Löwdin's projections, As's p orbital along the axis of Vzz holds 1.17 electrons, and the two across it 1.27 each on average. These counts move charge from anions to cations, so they compare only between sites with like neighbours, and to about 0.03 electron. In our tests an imbalance of under 0.2 electron followed the gradient poorly.", "At Ba and Mo, a coarser mesh of k-points may change the gradient by up to a quarter, or by 0.04 × 10²¹ V/m² where it is small."]}, "run_times": {"this_property": ["r²SCAN single point with electric field gradients, 2 runs (14 atoms): 7 s (396 k-points) and 30 s (686 k-points) on 16 vCPUs.", "r²SCAN single point (14 atoms, 396 k-points): 31 s on 16 vCPUs (Intel Xeon).", "Together these used 18 vCPU-minutes."]}}